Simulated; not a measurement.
{"formula": "CaGaSn2", "space_group": "P4/mmm", "property": "Bader charges", "method": {"name": "r²SCAN, with Bader's analysis of the density", "program": "our DFT code", "known_error": "In our tests on over 100 crystals, our DFT code's and VASP's mean charges of an element differed by 0.01 e in the median, and by about 0.3 e at most, in perchlorates, where our DFT code's match a calculation with all the electrons."}, "notes": ["A Bader charge is not an oxidation state: in a salt it's usually smaller, and in an alloy it also counts how the atoms share the space.", "Our own script averages the atoms' charges, and gives any maximum of the density on a bond between two like atoms of a non-metal or metalloid to those atoms.", "Electrons between the atoms, as in an electride, count as an atom's unless the density has a maximum there.", "The values leave out spin–orbit coupling.", "The remaining notes are on the crystal's structure and ground state.", "r²SCAN puts grey tin, the reference for Sn, about 0.1 eV per atom too far below white tin, the metal (against the real difference in Mehl et al., arXiv:2010.07168). So a metal's formation energy can be about 0.1 eV too high for each Sn atom, as our fit to measured intermetallics also finds, with a wide scatter. That changes its energy above the hull only where elemental Sn is a competing phase."], "structure": {"cell": {"a": 4.515, "c": 4.817}, "sites": [["Ca", "1a", 0, 0, 0], ["Ga", "1c", 0.5, 0.5, 0], ["Sn", "2e", 0, 0.5, 0.5]], "relaxed_in": "r²SCAN", "starting_structure": "a calculated one from the Alexandria database"}, "values": {"mean_charges_e": {"Ca": 1.32, "Ga": -0.35, "Sn": -0.49}, "mean_basin_volumes_Å3": {"Ca": 14.0, "Ga": 24.4, "Sn": 29.9}}, "ground_state": {"method": "r²SCAN", "program": "our DFT code", "energy_above_hull_meV_per_atom": 114, "magnetic_order": "none"}, "run_times": {"this_property": ["Our DFT code, r²SCAN single point with Bader charges (4 atoms, 2,178 k-points): 20 s on 4 vCPUs (AMD EPYC)."]}}